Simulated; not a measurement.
{"material": "Pm-3m NbO(110) on I4/mcm Ta₂Ni(110)", "family": "joints between two conductors", "design": {"substrate": "Ta2Ni", "film": "NbO", "fit": 1}, "method": "One abrupt interface between two stoichiometric slabs in vacuum, at 0 K, with the film strained to the substrate. Indices are on the axes of each space group's standard setting. Each crystal was relaxed beforehand in r²SCAN+rVV10 in VASP. The learned potential PET-MAD ranked its faces and endings, and with D3 chose the arrangement, and but for magnetic metals and some other magnets set the film's thinning and inner displacements and each slab's far face, which DFT holds as they are. r²SCAN+rVV10 in our DFT code (PAW, 480 eV, dipole correction) relaxed up to 6 Å on each side of the interface, and the same atoms of each slab alone, for up to three pairs of endings. The values are those of the pair with the highest work of separation less the cost of its two cuts, which is the potential's less what the bare slabs gain in DFT.", "check_against_measurements": {"summary": "The works were compared with published values for 30 pairs. The 6 pairs of solid elements, whose values rest on estimated surface energies, were 0.27 J/m² off (root mean square), but the 24 of a metal on a carbide, nitride or boride, mostly measured as liquid drops and then raised by 28% (the median by which the solid metals' calculated surface energies exceed their liquids' measured surface tensions), were 1.3 J/m² too high on average, and their differences hardly beat predicting none (1.15 against 1.26 J/m²). The work functions of 41 faces, nearly all of elements, were 0.31 eV off, and 0.11 eV too low on average. Works between other compounds, and the distance, are unchecked. About a fifth of the library was added after this comparison: most of its magnets, ordered alloys and semimetals, every crystal of over 24 atoms, and those with Pr, Nd or a noble gas.", "properties": {"work of separation": {"bar": "missed, with an error in a change of 1.18 J/m², against a bar of 0.45 and 1.44 for predicting no change", "least_change_taken_as_resolved": "1.45 J/m²"}, "contact potential": {"bar": "missed, with an error in a change of 0.41 eV, against a bar of 0.30 and 0.82 for predicting no change", "least_change_taken_as_resolved": "0.45 eV"}}}, "warnings": ["Nothing tests how far the two crystals would react in time, or whether this interface could be grown. Other faces, endings or oxygen contents can give very different values."], "caution": "Some of these results are doubtful; see the notes after them.", "substrate": {"formula": "Ta2Ni", "space_group": "I4/mcm", "lattice_lengths_A": [6.167, 6.167, 4.831], "face": "(110)", "cells_in_the_ending": 1, "outer_planes_before_relaxing": "Ta₂, Ta at 1.4 Å, Ni₂ at 2.2 Å, Ta at 3.0 Å", "on_the_relaxed_bare_face": "each element's outermost atom lies at a depth of 0.0 Å for Ta and 2.1 Å for Ni", "bare_work_function_eV": 3.97}, "film": {"formula": "NbO", "space_group": "Pm-3m", "lattice_lengths_A": [4.208, 4.208, 4.208], "face": "(110)", "cells_in_the_ending": 1, "outer_planes_before_relaxing": "NbO, NbO at 1.5 Å, Nb₂O₂ at 3.0 Å (the cut goes through a plane of Nb₂O₂, and leaves it partly filled, with NbO)", "on_the_relaxed_bare_face": "each element's outermost atom lies at a depth of 0.0 Å for O and 0.4 Å for Nb", "note": "The lattice lengths are the unstrained crystal's, and the bare levels the strained film's.", "bare_work_function_eV": 2.68}, "fit": "4 cells of NbO(110) on 5 of Ta₂Ni(110), with [001] along [1-10], in 105.3 Å² and 186 atoms; the film is strained by +3.6% and +1.5% in the plane and −1.6% along its normal", "values": {"work_of_separation_J_per_m2": 4.08, "shortest_distance_across_A": 1.99, "contact_potential_eV": -1.28}, "standard_errors": {}, "definitions": {"work_of_separation_J_per_m2": "The energy to part the interface into two relaxed slabs, with the film still strained.", "shortest_distance_across_A": "The shortest distance between an atom of the substrate and one of the film.", "contact_potential_eV": "The film's work function less the substrate's, on the bare faces that join."}, "search": ["the learned potential PET-MAD, with D3's dispersion, relaxed 30 placings of 3 pairs of endings, and has a work of separation of 4.01 J/m² for this one", "Ta₂Ni ends, before relaxing and in one cell of its face, in Ta₂, Ta at 1.4 Å, Ni₂ at 2.2 Å, Ta at 3.0 Å", "NbO ends, before relaxing and in one cell of its face, in NbO, NbO at 1.5 Å, Nb₂O₂ at 3.0 Å (the cut goes through a plane of Nb₂O₂, and leaves it partly filled, with NbO)"], "other_endings": [], "bonding": "shortest distance across 1.99 Å (O–Ta, the film's atom first); contacts within 1.17 times their covalent radii and 0.7 Å of both atoms' shortest: O–Ta 7.6 per nm² at 1.99–2.10 Å, Nb–Ta 9.5 per nm² at 2.70–3.10 Å", "structure": {"cell_A": [[0.0, 8.721, 0.0], [-12.078, 4.36, 0.0], [0.0, 0.0, 38.4]], "symbols": "Ta Ni Ni Ta Ta Ta Ta Ni Ni Ta Ta Ta Ta Ni Ni Ta Ta Ta Ta Ni Ni Ta Ta Ta Ta Ni Ni Ta Ta Ta Ta Ni Ni Ta Ta Ta Ta Ni Ni Ta Ta Ta Ta Ni Ni Ta Ta Ta Ta Ni Ni Ta Ta Ta Ta Ni Ni Ta Ta Ta Ta Ni Ni Ta Ta Ta Ta Ni Ni Ta Ta Ta Ta Ni Ni Ta Ta Ta Ta Ni Ni Ta Ta Ta Ta Ni Ni Ta Ta Ta Nb O Nb O Nb Nb O O Nb O Nb Nb O O Nb O Nb Nb O O Nb O Nb O Nb O Nb O Nb Nb O O Nb O Nb Nb O O Nb O Nb Nb O O Nb O Nb O Nb O Nb O Nb Nb O O Nb O Nb Nb O O Nb O Nb Nb O O Nb O Nb O Nb O Nb O Nb Nb O O Nb O Nb Nb O O Nb O Nb Nb O O Nb O Nb O", "substrate_atoms": 90, "positions_from_the_learned_potential_A": [[-7.25, 10.9, 7.05], [-3.63, 4.36, 7.51], [-6.04, 4.36, 7.51], [-4.83, 2.18, 8.39], [-7.25, 3.57, 9.72], [-7.25, 9.52, 9.72], [-4.83, 2.18, 11.1], [-6.04, 4.36, 11.87], [-3.62, 4.36, 11.87], [-7.25, 10.9, 12.66], [-4.83, 3.56, 14.01], [-4.83, 9.52, 14.0], [-7.21, 10.9, 15.45], [-3.63, 4.33, 16.16], [-6.02, 4.33, 16.17], [-4.81, 2.18, 17.22], [-7.15, 3.62, 18.36], [-7.15, 9.47, 18.36], [-4.83, 6.54, 7.05], [-1.21, 8.72, 7.51], [-3.63, 8.72, 7.51], [-2.42, 6.54, 8.39], [-4.84, 7.93, 9.72], [-4.83, 5.16, 9.72], [-2.42, 6.54, 11.1], [-3.62, 8.72, 11.87], [-1.21, 8.72, 11.87], [-4.83, 6.54, 12.66], [-2.4, 7.93, 14.03], [-2.4, 5.15, 14.03], [-4.83, 6.54, 15.37], [-1.2, 8.69, 16.25], [-3.63, 8.74, 16.16], [-2.45, 6.54, 16.9], [-4.83, 7.89, 18.25], [-4.82, 5.18, 18.27], [-2.42, 2.18, 7.05], [-10.87, 8.72, 7.51], [-1.21, 4.36, 7.51], [-0.0, 2.18, 8.39], [-2.42, 3.57, 9.72], [-2.42, 9.52, 9.72], [-12.08, 6.54, 11.1], [-1.21, 4.36, 11.87], [-10.87, 8.72, 11.87], [-2.42, 2.18, 12.66], [-0.0, 3.56, 14.05], [-12.08, 5.16, 14.05], [-2.43, 2.18, 15.43], [-10.89, 8.74, 16.24], [-1.2, 4.39, 16.25], [-0.03, 2.18, 17.02], [-2.43, 3.6, 18.28], [-2.44, 9.48, 18.28], [-0.0, 6.54, 7.05], [-8.46, 4.36, 7.51], [-10.87, 4.36, 7.51], [-9.66, 10.9, 8.39], [-0.0, 7.93, 9.72], [-0.0, 5.16, 9.72], [-9.66, 10.9, 11.1], [-10.87, 4.36, 11.87], [-8.45, 4.36, 11.87], [-0.0, 6.54, 12.66], [-9.68, 3.56, 14.04], [-9.67, 9.52, 14.04], [-12.07, 10.9, 15.43], [-8.44, 4.31, 16.19], [-10.89, 4.34, 16.24], [-9.7, 10.9, 17.03], [-12.01, 12.34, 18.61], [-12.0, 9.48, 18.59], [-9.67, 6.54, 7.05], [-6.04, 8.72, 7.51], [-8.46, 8.72, 7.51], [-7.25, 6.54, 8.39], [-9.67, 7.93, 9.72], [-9.66, 5.16, 9.72], [-7.25, 6.54, 11.1], [-8.45, 8.72, 11.87], [-6.04, 8.72, 11.87], [-9.66, 6.54, 12.66], [-7.25, 7.93, 14.02], [-7.25, 5.15, 14.02], [-9.7, 6.54, 15.41], [-6.02, 8.75, 16.16], [-8.44, 8.77, 16.19], [-7.26, 6.54, 16.82], [-9.64, 7.93, 18.27], [-9.64, 5.15, 18.28], [-5.73, 2.19, 30.95], [-5.94, 4.36, 31.35], [-6.96, 4.35, 29.62], [-4.11, 2.18, 29.84], [-2.62, 2.2, 28.44], [-5.62, 2.19, 28.35], [-5.61, 4.37, 28.19], [-2.68, 4.38, 28.54], [-3.99, 4.3, 26.87], [-7.1, 10.89, 26.89], [-5.55, 2.19, 25.42], [-2.5, 2.19, 25.4], [-2.52, 4.36, 25.41], [-5.54, 4.37, 25.42], [-7.02, 4.25, 23.93], [-4.08, 2.18, 23.95], [-2.49, 2.18, 22.53], [-5.68, 2.19, 22.41], [-5.55, 4.36, 22.36], [-2.54, 4.35, 22.5], [-3.95, 4.38, 20.99], [-7.17, 10.91, 21.04], [-11.73, 6.54, 19.74], [-1.59, 4.55, 19.79], [-5.73, 6.55, 30.95], [-5.94, 8.72, 31.35], [-6.96, 8.71, 29.62], [-4.11, 6.55, 29.84], [-2.62, 6.56, 28.44], [-5.62, 6.55, 28.35], [-5.61, 8.73, 28.19], [-2.68, 8.74, 28.54], [-3.99, 8.67, 26.87], [-7.1, 6.53, 26.89], [-5.55, 6.55, 25.42], [-2.5, 6.55, 25.4], [-2.52, 8.72, 25.41], [-5.54, 8.73, 25.42], [-7.02, 8.81, 23.94], [-4.06, 6.54, 23.97], [-2.6, 6.54, 22.45], [-5.36, 6.56, 22.35], [-5.54, 8.75, 22.36], [-2.54, 8.73, 22.5], [-3.93, 8.68, 20.96], [-7.1, 6.54, 21.4], [-2.44, 6.53, 19.67], [-1.64, 8.54, 19.81], [-11.77, 10.91, 30.95], [-11.98, 4.36, 31.35], [-0.92, 8.71, 29.62], [-10.15, 10.91, 29.84], [-8.66, 10.92, 28.44], [-11.66, 10.91, 28.35], [-11.65, 4.37, 28.19], [-8.72, 4.38, 28.54], [-10.03, 4.3, 26.87], [-1.06, 6.53, 26.89], [-11.59, 10.91, 25.42], [-8.54, 10.91, 25.4], [-8.56, 4.36, 25.41], [-11.58, 4.37, 25.42], [-1.02, 8.81, 23.97], [-10.1, 10.9, 23.96], [-8.53, 10.91, 22.52], [-11.46, 10.91, 22.29], [-11.62, 4.36, 22.52], [-8.59, 4.37, 22.57], [-10.1, 4.48, 21.12], [-1.02, 6.54, 21.27], [-9.34, 10.9, 19.72], [-8.49, 4.29, 19.79], [-11.77, 6.55, 30.95], [-11.98, 8.72, 31.35], [-0.92, 4.35, 29.62], [-10.15, 6.55, 29.84], [-8.66, 6.56, 28.44], [-11.66, 6.55, 28.35], [-11.65, 8.73, 28.19], [-8.72, 8.74, 28.54], [-10.03, 8.67, 26.87], [-1.06, 2.17, 26.89], [-11.59, 6.55, 25.42], [-8.54, 6.55, 25.4], [-8.56, 8.72, 25.41], [-11.58, 8.73, 25.42], [-1.02, 4.25, 23.97], [-10.12, 6.54, 24.03], [-8.65, 6.55, 22.6], [-11.64, 6.55, 22.53], [-11.62, 8.73, 22.52], [-8.59, 8.72, 22.57], [-10.09, 8.59, 21.12], [-1.06, 2.18, 21.17], [-7.09, 6.55, 19.46], [-8.48, 8.79, 19.79]], "relaxed_positions_A": [[-7.25, 10.9, 7.05], [-3.63, 4.36, 7.51], [-6.04, 4.36, 7.51], [-4.83, 2.18, 8.39], [-7.25, 3.57, 9.72], [-7.25, 9.52, 9.72], [-4.83, 2.18, 11.1], [-6.04, 4.36, 11.87], [-3.62, 4.36, 11.87], [-7.25, 10.9, 12.66], [-4.83, 3.56, 14.04], [-4.83, 9.52, 14.04], [-7.21, 10.9, 15.49], [-3.64, 4.33, 16.22], [-6.03, 4.33, 16.23], [-4.85, 2.18, 17.3], [-7.23, 3.62, 18.42], [-7.23, 9.47, 18.43], [-4.83, 6.54, 7.05], [-1.21, 8.72, 7.51], [-3.63, 8.72, 7.51], [-2.42, 6.54, 8.39], [-4.84, 7.93, 9.72], [-4.83, 5.16, 9.72], [-2.42, 6.54, 11.1], [-3.62, 8.72, 11.87], [-1.21, 8.72, 11.87], [-4.83, 6.54, 12.66], [-2.41, 7.93, 14.05], [-2.41, 5.15, 14.05], [-4.85, 6.54, 15.4], [-1.21, 8.72, 16.27], [-3.64, 8.74, 16.22], [-2.45, 6.54, 16.95], [-4.82, 7.88, 18.35], [-4.82, 5.19, 18.35], [-2.42, 2.18, 7.05], [-10.87, 8.72, 7.51], [-1.21, 4.36, 7.51], [-0.0, 2.18, 8.39], [-2.42, 3.57, 9.72], [-2.42, 9.52, 9.72], [-12.08, 6.54, 11.1], [-1.21, 4.36, 11.87], [-10.87, 8.72, 11.87], [-2.42, 2.18, 12.66], [-0.01, 3.57, 14.06], [-12.09, 5.15, 14.06], [-2.46, 2.18, 15.48], [-10.87, 8.72, 16.21], [-1.21, 4.36, 16.27], [-0.02, 2.18, 17.02], [-2.47, 3.6, 18.38], [-2.47, 9.47, 18.39], [-0.0, 6.54, 7.05], [-8.46, 4.36, 7.51], [-10.87, 4.36, 7.51], [-9.66, 10.9, 8.39], [-0.0, 7.93, 9.72], [-0.0, 5.16, 9.72], [-9.66, 10.9, 11.1], [-10.87, 4.36, 11.87], [-8.45, 4.36, 11.87], [0.0, 6.54, 12.66], [-9.66, 3.57, 14.05], [-9.66, 9.51, 14.05], [-12.1, 10.9, 15.44], [-8.45, 4.34, 16.24], [-10.87, 4.36, 16.21], [-9.67, 10.9, 17.01], [-11.99, 12.28, 18.42], [-11.99, 9.52, 18.41], [-9.67, 6.54, 7.05], [-6.04, 8.72, 7.51], [-8.46, 8.72, 7.51], [-7.25, 6.54, 8.39], [-9.67, 7.93, 9.72], [-9.66, 5.16, 9.72], [-7.25, 6.54, 11.1], [-8.45, 8.72, 11.87], [-6.04, 8.72, 11.87], [-9.66, 6.54, 12.66], [-7.24, 7.93, 14.06], [-7.24, 5.15, 14.06], [-9.66, 6.54, 15.43], [-6.03, 8.75, 16.23], [-8.45, 8.75, 16.24], [-7.25, 6.54, 16.94], [-9.7, 7.92, 18.35], [-9.7, 5.17, 18.35], [-5.97, 2.2, 31.08], [-6.18, 4.37, 31.47], [-7.2, 4.36, 29.75], [-4.35, 2.19, 29.97], [-2.86, 2.21, 28.57], [-5.86, 2.2, 28.48], [-5.85, 4.37, 28.32], [-2.92, 4.39, 28.66], [-4.23, 4.31, 27.0], [-7.34, 10.89, 27.02], [-5.79, 2.2, 25.55], [-2.74, 2.2, 25.53], [-2.76, 4.37, 25.54], [-5.78, 4.38, 25.54], [-7.27, 4.3, 24.08], [-4.28, 2.17, 24.08], [-2.78, 2.18, 22.54], [-5.83, 2.19, 22.54], [-5.82, 4.36, 22.57], [-2.74, 4.35, 22.58], [-4.27, 4.48, 21.17], [-7.33, 10.9, 21.26], [-11.93, 6.57, 19.75], [-1.28, 4.5, 19.71], [-5.97, 6.56, 31.08], [-6.18, 8.73, 31.47], [-7.2, 8.72, 29.75], [-4.35, 6.55, 29.97], [-2.86, 6.57, 28.57], [-5.86, 6.56, 28.48], [-5.85, 8.74, 28.32], [-2.92, 8.75, 28.66], [-4.23, 8.67, 27.0], [-7.34, 6.53, 27.02], [-5.79, 6.56, 25.55], [-2.74, 6.56, 25.53], [-2.76, 8.73, 25.54], [-5.78, 8.74, 25.54], [-7.27, 8.76, 24.08], [-4.24, 6.53, 24.12], [-2.8, 6.55, 22.55], [-5.65, 6.55, 22.6], [-5.82, 8.73, 22.57], [-2.74, 8.73, 22.58], [-4.28, 8.58, 21.17], [-7.32, 6.53, 21.54], [-2.38, 6.53, 19.71], [-1.31, 8.53, 19.71], [-12.01, 10.92, 31.08], [-12.22, 4.37, 31.47], [-1.16, 8.72, 29.75], [-10.39, 10.91, 29.97], [-8.9, 10.93, 28.57], [-11.89, 10.92, 28.48], [-11.89, 4.37, 28.32], [-8.96, 4.39, 28.66], [-10.27, 4.31, 27.0], [-1.3, 6.53, 27.02], [-11.82, 10.92, 25.55], [-8.78, 10.92, 25.53], [-8.8, 4.37, 25.54], [-11.82, 4.38, 25.54], [-1.25, 8.72, 24.07], [-10.3, 10.89, 24.11], [-8.78, 10.91, 22.6], [-11.73, 10.92, 22.54], [-11.81, 4.38, 22.62], [-8.79, 4.37, 22.67], [-10.28, 4.47, 21.21], [-1.19, 6.53, 21.37], [-9.49, 10.91, 19.71], [-8.63, 4.21, 19.87], [-12.01, 6.56, 31.08], [-12.22, 8.73, 31.47], [-1.16, 4.36, 29.75], [-10.39, 6.55, 29.97], [-8.9, 6.57, 28.57], [-11.89, 6.56, 28.48], [-11.89, 8.74, 28.32], [-8.96, 8.75, 28.66], [-10.27, 8.67, 27.0], [-1.3, 2.17, 27.02], [-11.82, 6.56, 25.55], [-8.78, 6.56, 25.53], [-8.8, 8.73, 25.54], [-11.82, 8.74, 25.54], [-1.25, 4.33, 24.07], [-10.36, 6.53, 24.15], [-8.88, 6.54, 22.72], [-11.82, 6.55, 22.59], [-11.81, 8.72, 22.63], [-8.79, 8.71, 22.67], [-10.27, 8.6, 21.21], [-1.26, 2.17, 21.28], [-7.02, 6.53, 19.63], [-8.64, 8.88, 19.88]], "largest_force_eV_per_A": 0.063}, "notes_on_the_results": {"warnings": ["The joined cell has rearranged, moving an atom of Nb in NbO by 2.9 Å, and another search could end elsewhere.", "The crystals have begun to react or mix, and the values include that. These atoms have lost at least half of their shortest bonds to their own crystal, and are bonded to the other: 1 O of NbO (from Nb to Ta) and 1 Nb of NbO (from O to Ta)."]}, "run_times": ["structure search with the learned potential PET-MAD and D3 (186 atoms): 368 s on 16 vCPUs (AMD EPYC).", "r²SCAN+rVV10 relaxation of a slab in our DFT code, 4 runs (90 to 186 atoms): 165 to 2,202 s each on 16 vCPUs (Intel Xeon).", "r²SCAN+rVV10 single point of a slab in our DFT code (186 atoms): 387 s on 60 vCPUs (Intel Xeon).", "r²SCAN+rVV10 single point of a slab in our DFT code, 2 runs (90 to 96 atoms): 82 to 147 s each on 16 vCPUs (Intel Xeon)."]}